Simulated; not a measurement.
{"formula": "NaInO2", "space_group": "R-3m", "property": "relaxed structure and ground state", "method": {"name": "r²SCAN+D3", "program": "dft", "in_general": "The crystal is relaxed with density functional theory in a plane-wave PAW code, using r²SCAN+D3, with spin. That is r²SCAN, a meta-GGA functional, with the D3(BJ) correction for dispersion forces. DFT starts from a learned potential's guess (PET-MAD or PET-OMat) where that lies near the starting structure, and from the starting structure too where the guess goes far. A few collinear magnetic orders are tried wherever a moment survives, and the relaxation keeps the starting symmetry unless such an order lowers it. All this is at 0 K, for perfectly ordered crystals, without zero-point energy, spin–orbit coupling or a Hubbard U. D3 adds an attraction between pairs of atoms, whose strength goes by their elements and their numbers of neighbours. It is used with Becke–Johnson damping and without its three-body term. D4 has one, but its pair terms differ too, since they depend on charges and have other fitted numbers. In the binding between layers, chains or molecules, that difference outweighed the triples in about half of 38 crystals that we compared. For some elements the pairs' strength can change abruptly with the number of neighbours, which put steps of up to 75 meV per atom in the energies of their measured crystals as we scaled the cells. Such steps turned up with Cr, Mn, Fe, Co, Ni, Ge, Mo, Tc, Ru, Pd, In, Sn, W, Re, Tl and Pb, though seldom with some of them."}, "notes": ["The dispersion term of r²SCAN+D3 can change abruptly with an atom's number of neighbours. As we scaled measured crystals' cells, this put steps of up to 5 meV per atom in the energies of some with In. We didn't check this crystal or its elements' references for such a step. One could make its cell and energy wrong."], "values": {"volume_Å3_per_atom": 12.19, "density_g_per_cm3": 5.78, "formation_energy_eV_per_atom": -1.934, "band_gap_eV": 2.76, "least_direct_gap_eV": 2.84, "magnetic_order": "none"}, "structure": {"cell": {"a": 3.229, "c": 16.192}, "sites": [["Na", "3a", 0, 0, 0], ["In", "3b", 0, 0, 0.5], ["O", "6c", 0, 0, 0.2387]], "relaxed_in": "r²SCAN+D3", "starting_structure": "a calculated one from the Materials Project", "before_relaxation": {"space_group": "R-3m", "cell": {"a": 3.246, "c": 16.278}, "sites": [["Na", "3a", 0, 0, 0], ["In", "3b", 0, 0, 0.5], ["O", "6c", 0, 0, 0.2384]]}}, "notes_on_the_results": {"notes": ["Relaxed NaInO₂: space group R-3m, 4 atoms in the primitive cell, 12.19 Å³ per atom, 5.78 g/cm³", "Neighbours: Na has 6 O at 2.41 Å [NaO₆ octahedron, angles 84 to 96°]. In has 6 O at 2.20 Å [InO₆ octahedron, angles 85 to 95°]. O has 3 In at 2.20 Å and 3 Na at 2.41 Å. The shortest Na–Na distance is 3.23 Å, In–In 3.23 Å and Na–In 3.28 Å.", "Formation energy: −1.934 eV per atom, from bcc Na (space group Im-3m), fcc In (space group Fm-3m, not its usual form) and O₂ molecules.", "Magnetism: no moments survive from a start with parallel spins.", "Band gap (r²SCAN+D3): 2.76 eV, indirect, from the zone-boundary point k = (0, 0, 1.5) to Γ. The least direct gap is 2.84 eV, at Γ. Here k is in the reciprocal axes of the conventional cell."]}, "run_times": {"this_calculation": ["r²SCAN+D3 single point, 2 runs (4 atoms): 5 s (864 k-points) and 6 s (196 k-points, spin-polarised) on 4 vCPUs (AMD EPYC).", "r²SCAN+D3 relaxation (4 atoms, 196 k-points, 6 steps): 5 s on 4 vCPUs (AMD EPYC).", "r²SCAN+D3 single point with band energies, 2 runs (4 atoms, 196 k-points): 3 s (bands at 18 k-points) and 4 s (bands at 150 k-points) on 4 vCPUs (AMD EPYC).", "s-dftd3, D3 dispersion energies at several volumes (4 atoms): 1 s on 4 vCPUs (AMD EPYC).", "Together these used 96 vCPU-seconds."]}}